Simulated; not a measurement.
{"formula": "Ta2NbFe3", "space_group": "P4/mmm", "property": "magnetic moments under pressure", "method": {"name": "r²SCAN, from cells of slightly less and more volume with the shape and atoms relaxed, at 0 K", "program": "dft", "known_error": "In our tests of r²SCAN on three strongly magnetic metals, the net moment's fall with pressure was within 12% of the measured one in two of them, but three times too small in YFe₂, and in 29 crystals whose d ln m/d ln V was 1 or more, another meta-GGA found no magnetic order in half, and typically differed by a factor of two in the rest."}, "notes": ["The values leave out spin–orbit coupling.", "The remaining notes are on the crystal's structure and ground state.", "r²SCAN puts the magnetic metals Cr, Fe and Co too low in energy beside many of their compounds, so one that has been made can seem unstable, most of all where that element is among its competing phases.", "r²SCAN can give a metal moments that are too large, or that the real one lacks, and can choose the wrong order."], "values": {"log_moment_slope_with_log_volume": 2.72, "hydrostatic_bulk_modulus_GPa": 199}, "structure": {"cell": {"a": 3.066, "c": 9.208}, "sites": [["Ta", "2g", 0, 0, 0.3337], ["Nb", "1a", 0, 0, 0], ["Fe", "1d", 0.5, 0.5, 0.5], ["Fe", "2h", 0.5, 0.5, 0.1696]], "relaxed_in": "r²SCAN", "starting_structure": "a calculated one from the Alexandria database"}, "ground_state": {"method": "r²SCAN", "program": "dft", "energy_above_hull_meV_per_atom": 63, "magnetic_order": "ferromagnetic"}, "notes_on_the_results": {"notes": ["With 2% less and more volume (steps of 0.02 in ln V), and the shape and atoms relaxed, in the same magnetic order, the pressure changes by +4.17 and −3.77 GPa, which is a bulk modulus of 199 GPa. Each 1% of volume changes a by 0.33% and c by 0.34%.", "The integral of the spin density's size, which is 1.16 μB per atom, changes by −5.19% when squeezed and by +5.67% when stretched, so d ln m/d ln V is 2.72. The net moment changes by −0.022 and +0.018 μB per formula unit."]}, "run_times": {"this_property": ["r²SCAN relaxation in a fixed cell, 5 runs (6 atoms, 1,014 k-points, spin-polarised): from 6 s (2 steps) to 43 s (3 steps) on 16 vCPUs, summing to 86 s."]}}